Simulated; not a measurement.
{"formula": "LaCo2Ge2", "space_group": "P4/nmm", "property": "plasma frequency and Fermi velocity", "method": {"name": "r²SCAN", "program": "The DFT code and BoltzTraP2 26.3.1", "known_error": "In our tests on 28 metals, its plasma frequencies missed the measured ones by 13% in the median and were mostly too high, most of all in the magnets Fe and FeSn, at 1.7 and 2.6 times the measured."}, "notes": ["BoltzTraP2 interpolated the bands from 725 irreducible k-points. The sums over the Fermi surface are at 300 K, without spin–orbit coupling, averaged over magnetic domains. The plasma frequency is Drude's, unscreened. All electrons are taken to have one mean free path λ, which isn't calculated. Correlations that make electrons heavier are left out.", "These are the figures of the magnetic order that is given, and can change much with that order.", "The remaining notes are on the crystal's structure and ground state.", "r²SCAN puts the magnetic metals Cr, Fe and Co too low in energy beside many of their compounds, so one that has been made can seem unstable, most of all where that element is among its competing phases.", "r²SCAN can give a metal moments that are too large, or that the real one lacks, and can choose the wrong order."], "caution": "The crystal's structure or ground state is in some doubt; see the notes after the results.", "values": {"plasma_frequency_eV": 2.76, "rms_fermi_velocity_1e5_m_per_s": 2.61, "resistivity_times_mean_free_path_1e-16_ohm_m2": 18.5, "lowest_plasma_frequency_eV": 1.89, "highest_plasma_frequency_eV": 3.1, "resistivity_times_mean_free_path_along_best_axis_1e-16_ohm_m2": 15.2, "resistivity_times_mean_free_path_along_worst_axis_1e-16_ohm_m2": 32.5}, "structure": {"origin_choice": 2, "cell": {"a": 4.181, "c": 9.794}, "sites": [["La", "2c", 0.25, 0.25, 0.2535], ["Co", "2a", 0.75, 0.25, 0], ["Co", "2c", 0.25, 0.25, 0.6211], ["Ge", "2b", 0.75, 0.25, 0.5], ["Ge", "2c", 0.25, 0.25, 0.8694]], "relaxed_in": "r²SCAN", "starting_structure": "a calculated one from the Alexandria database"}, "ground_state": {"method": "r²SCAN", "program": "dft", "energy_above_hull_meV_per_atom": 78, "magnetic_order": "antiferromagnetic"}, "notes_on_the_results": {"notes": ["The plasma frequency is 3.10 eV in the ab plane and 1.89 along c, with a root mean square of 2.76. On their own k-mesh, these sums have 0.73 states per eV and atom at the Fermi level.", "The resistivity times λ is 15.2 × 10⁻¹⁶ Ω m² in the ab plane and 32.5 along c, with a harmonic mean of 18.5.", "The remaining notes are on the crystal's structure and ground state.", "The crystal lies 78 meV per atom above another structure of this formula, one from the Materials Project in space group I4/mmm.", "In its magnetic order, a distortion strains the crystal by up to 0.5%, which is averaged out in the structure that is given."]}, "run_times": {"this_property": ["r²SCAN single point with band energies, 8 runs (20 atoms, 280 k-points, spin-polarised): from 51 s (bands at 363 k-points) to 3.3 min (bands at 320 k-points) on 16 vCPUs, summing to 16 min.", "BoltzTraP2, band interpolation and Boltzmann transport, 4 runs (20 atoms, 22 bands): from 4 s (50 irreducible k-points) to 7 s (725 irreducible k-points) on 4 vCPUs (Intel Xeon), summing to 19 s.", "Together these used 4.2 vCPU-hours."]}}